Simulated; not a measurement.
{"formula": "BaZnF4", "space_group": "Cmc2_1", "property": "relaxed structure and ground state", "method": {"name": "vdW-DF3-opt2", "program": "VASP 6.6.1", "in_general": "The crystal is relaxed with density functional theory in VASP, a plane-wave PAW code, using vdW-DF3-opt2, a nonlocal van der Waals functional, with spin. DFT starts from a learned potential's guess (PET-MAD or PET-OMat) where that lies near the starting structure, and from the starting structure too where the guess goes far. A few collinear magnetic orders are tried wherever a moment survives, and the relaxation keeps the starting symmetry unless such an order lowers it. All this is at 0 K, for perfectly ordered crystals, without zero-point energy, spin–orbit coupling or a Hubbard U. VASP gives the energies, forces and stresses, and our own optimiser moves the atoms and the cell, with the stress corrected for the finite cutoff."}, "structure": {"cell": {"a": 4.23, "b": 14.483, "c": 5.818}, "sites": [["Ba", "4a", 0, 0.1464, 0], ["Zn", "4a", 0, 0.4115, 0.0372], ["F", "4a", 0, 0.0774, 0.5491], ["F", "4a", 0, 0.3, 0.242], ["F", "4a", 0, 0.3299, 0.7651], ["F", "4a", 0, 0.4703, 0.3668]], "relaxed_in": "vdW-DF3-opt2", "starting_structure": "a measured one from the Crystallography Open Database", "before_relaxation": {"space_group": "Cmc2_1", "cell": {"a": 4.204, "b": 14.573, "c": 5.848}, "sites": [["Ba", "4a", 0, 0.1474, 0], ["Zn", "4a", 0, 0.413, 0.037], ["F", "4a", 0, 0.0807, 0.5455], ["F", "4a", 0, 0.3022, 0.2374], ["F", "4a", 0, 0.3336, 0.7662], ["F", "4a", 0, 0.4712, 0.3626]]}}, "values": {"volume_Å3_per_atom": 14.85, "density_g_per_cm3": 5.19, "formation_energy_eV_per_atom": -3.259, "band_gap_eV": 4.64, "least_direct_gap_eV": 4.64, "magnetic_order": "none"}, "measured": ["Measured at 290 K: a = 4.204 Å, b = 14.573 Å and c = 5.848 Å (Posse et al., Acta Crystallographica B, 2009; COD 2104455). The relaxed volume is 0.5% smaller. In the measured cell, the relaxed fractional coordinates put every atom within 0.06 Å of its measured place."], "notes_on_the_results": {"notes": ["Relaxed BaZnF₄: space group Cmc2_1, 12 atoms in the primitive cell, 14.85 Å³ per atom, 5.19 g/cm³", "Neighbours: Ba has 11 F at 2.63 to 3.35 Å [2 more F at 3.94 Å]. Zn has 6 F at 1.98 to 2.12 Å [ZnF₆ octahedron, angles 78 to 97°]. F1 has 2 Zn at 2.12 Å (171° apart) and 3 Ba (1 at 2.81, 1 at 3.25 and 1 at 3.35 Å). F2 has 1 Zn at 2.01 Å and 3 Ba (1 at 2.63 and 2 at 2.71 Å). F3 has 1 Zn at 1.98 Å and 3 Ba (2 at 2.64 and 1 at 2.99 Å). F4 has 2 Zn at 1.98 and 2.10 Å (144° apart) and 2 Ba at 2.82 Å. The shortest Ba–Zn distance is 3.53 Å and Zn–Zn 3.88 Å.", "Formation energy: −3.259 eV per atom, from bcc Ba (space group Im-3m), hcp Zn (space group P6_3/mmc) and F₂ molecules.", "Magnetism: no moments survive from a start with parallel spins.", "Band gap (vdW-DF3-opt2): 4.64 eV, direct, at Γ. The valence bands are as high at a point near k = (0.4, 0, 0), to within 0.01 eV. Here k is in the reciprocal axes of the conventional cell."]}, "run_times": {"this_calculation": ["VASP, vdW-DF3-opt2 single point, 2 runs (12 atoms): 46 s (36 k-points, spin-polarised, light settings) and 79 s (135 k-points) on 16 vCPUs (Intel Xeon).", "The learned potential PET-OMat, finite-difference Hessian to precondition DFT's relaxation (12 atoms): 10 s on 4 vCPUs (Intel Xeon).", "VASP, vdW-DF3-opt2 relaxation (12 atoms, 36 k-points, 4 steps): 2.7 min on 16 vCPUs (AMD EPYC).", "VASP, vdW-DF3-opt2 single point with band energies (12 atoms, 48 k-points, bands at 112 k-points): 3.2 min on 16 vCPUs (Intel Xeon).", "Together these used 2.2 vCPU-hours."]}}